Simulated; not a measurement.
{"formula": "Zn2SnSiP4", "space_group": "I-4", "property": "point defect", "of": {"defect": "Al on Zn's site", "site": ["Zn", "2a", 0, 0, 0]}, "method": {"name": "HSE06 supercell at one k-point, with the atoms held where r²SCAN left them after a search in PBEsol, and corrected for its size", "program": "VASP 6.6.1, with our DFT code for the band gap and the permittivities, and pydefect 0.10.1 for the correction", "known_error": "Twenty donors' levels were 0.13 eV from measured ones on average, but the eight deeper than 0.1 eV were 0.3 off and the worst 1.2."}, "notes": ["Only the nearest neighbours are listed, so longer bonds may be left out.", "A shallow level's depth isn't the hybrid's own, since the model takes its mass and permittivity from the study in r²SCAN.", "The remaining notes are on the crystal's structure and ground state.", "The gap in r²SCAN is typically 20 to 30% too narrow, by our tests."], "caution": "Some of these results are doubtful; see the notes after them.", "values": {"host_band_gap_eV": 1.95, "stable_charges": [1, 0], "transition_levels": [{"charges": "+1/0", "above_valence_band_eV": 1.91, "below_conduction_band_eV": 0.04, "kind": "shallow donor"}]}, "structure": {"cell": {"a": 5.512, "c": 10.9}, "sites": [["Zn", "2a", 0, 0, 0], ["Zn", "2c", 0, 0.5, 0.25], ["Sn", "2b", 0, 0, 0.5], ["Si", "2d", 0, 0.5, 0.75], ["P", "8g", 0.2284, 0.2482, 0.8667]], "relaxed_in": "r²SCAN", "starting_structure": "a calculated one from the Open Quantum Materials Database"}, "ground_state": {"method": "r²SCAN", "program": "our DFT code", "energy_above_hull_meV_per_atom": 9, "magnetic_order": "none"}, "notes_on_the_results": {"notes": ["Charges from +1 to −1 were calculated, in a supercell of 48 atoms whose images lie 10.3 Å apart. There, at one mean-value k-point, away from Γ, VASP relaxed ten defect structures with PBEsol, and then, with r²SCAN, the best at each charge that the defect held. A relaxation stops, often at its first step in the second functional, once it is predicted to gain under 4 meV more in the first or 8 meV in the second, and that gain is counted. One that runs out of steps may have up to 50 meV left. The size correction (after Kumagai and Oba) uses a static permittivity of 12.1. Of two sites it is on the one that is lowest at a charge of +1, by 0.07 eV in PBEsol. Its other charges were started only there, and on another site its levels may differ.", "VASP then ran HSE06 on two of the defect's structures and on the perfect cell, with the atoms held. Those are the states that were stable in r²SCAN or might become so, and the hybrid hasn't tested any other charge. The valence-band top is the perfect cell's highest level, moved by r²SCAN's step from its k-point to the true top, and the gap of 1.9 eV is HSE06's by our DFT code. These values leave out spin–orbit coupling, which narrows the ground state's gap by 0.02 eV.", "As the Fermi level rises through the gap, the defect's charge goes from +1 to 0. (+1/0) is shallow: no deeper state of its electron was found, and a hydrogen-like model with a calculated band mass of 0.44 free-electron masses binds it by roughly 0.04 eV. No negative state was found to be stable in the gap.", "Counting from the valence-band top, the study from r²SCAN's energies, in the same gap, has (+1/0) shallow, about 0.04 eV from the conduction-band bottom by a hydrogen-like model.", "At a charge of +1, it has 4 P at 2.38 Å, where Zn had 4 P at 2.36 Å.", "In HSE06 some of the charge is in a band at a charge of 0, so that state is left out.", "At a charge of −1 the extra electrons spread widely from each of the search's usual starting structures that settled in PBEsol, whose conduction band lies too low. So three distorted starting structures were relaxed again at a k-point where that band lies 0.13 eV higher. None gave a settled structure with those electrons localised in the gap. A DX centre isn't ruled out.", "These further numbers aren't settled. A state at a charge of 0 isn't counted, since some of the charge is in a band. If it is counted, then by HSE06's own states, at +1 and 0, (+1/0) lies 0.13 eV inside the conduction band. The energy of so spread an electron depends on the cell. At its one k-point, the perfect crystal's lowest empty level lies 0.53 eV above the conduction-band bottom, and the electron gains up to 0.13 eV by exchange with itself."]}, "run_times": {"this_property": ["Our DFT code, r²SCAN single point (8 atoms, 4×4×4 k-mesh): 6 s on 4 vCPUs (Intel Xeon 6975P-C).", "Our DFT code, HSE06 single point with band energies (8 atoms, 5×5×5 k-mesh, bands at 6 k-points): 51 s on 16 vCPUs (AMD EPYC).", "Our DFT code, r²SCAN single point with band energies (8 atoms, 128 k-points, bands at 4 k-points): 5 s on 4 vCPUs (Intel Xeon 6975P-C).", "Our DFT code, r²SCAN DFPT Γ-point phonons, permittivity and Born charges with their ground state (8 atoms, 5×5×5 k-mesh, further k-points of its own for the field's response): 18 s on 16 vCPUs (AMD EPYC).", "pydefect, finite-size charge corrections, 10 runs: 2 to 3 s each on 4 vCPUs (AMD EPYC), summing to 27 s.", "Its runs, timed or not, include those on the perfect crystal, and the semilocal search for the defect's structures."]}}